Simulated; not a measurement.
{"formula": "Ta5Ge3", "space_group": "I4/mcm", "property": "relaxed structure and ground state", "method": {"name": "MS2", "program": "VASP 6.6.1", "in_general": "The crystal is relaxed with density functional theory in VASP, a plane-wave PAW code, using MS2, a meta-GGA functional, with spin. DFT starts from a learned potential's guess (PET-MAD or PET-OMat) where that lies near the starting structure, and from the starting structure too where the guess goes far. A few collinear magnetic orders are tried wherever a moment survives, and the relaxation keeps the starting symmetry unless such an order lowers it. All this is at 0 K, for perfectly ordered crystals, without zero-point energy, spin–orbit coupling, a Hubbard U or long-range dispersion forces. VASP gives the energies, forces and stresses, and our own optimiser moves the atoms and the cell, with the stress corrected for the finite cutoff. In our tests, runs on one structure settled in states up to 0.17 eV per atom apart, and volumes were up to 8% too small."}, "structure": {"cell": {"a": 6.585, "c": 11.936}, "sites": [["Ta", "4c", 0, 0, 0], ["Ta", "16l", 0.1609, 0.6609, 0.1539], ["Ge", "4a", 0, 0, 0.25], ["Ge", "8h", 0.364, 0.864, 0]], "relaxed_in": "MS2", "starting_structure": "a calculated one from the Materials Project", "before_relaxation": {"space_group": "I4/mcm", "cell": {"a": 6.635, "c": 12.017}, "sites": [["Ta", "4c", 0, 0, 0], ["Ta", "16l", 0.1608, 0.6608, 0.1538], ["Ge", "4a", 0, 0, 0.25], ["Ge", "8h", 0.3641, 0.8641, 0]]}}, "values": {"volume_Å3_per_atom": 16.17, "density_g_per_cm3": 14.41, "formation_energy_eV_per_atom": -0.436, "band_gap_eV": 0.0, "magnetic_order": "none"}, "notes_on_the_results": {"notes": ["Relaxed Ta₅Ge₃: space group I4/mcm, 16 atoms in the primitive cell, 16.17 Å³ per atom, 14.41 g/cm³", "Neighbours: Ta1 has 6 Ge (4 at 2.56 and 2 at 2.98 Å) and 8 Ta at 3.08 Å. Ta2 has 5 Ge (1 at 2.64, 2 at 2.69 and 2 at 2.72 Å) and 10 Ta at 2.83 to 3.50 Å. Ge1 has 10 Ta (8 at 2.72 and 2 at 2.98 Å). Ge2 has 1 Ge at 2.53 Å and 8 Ta (2 at 2.56, 2 at 2.64 and 4 at 2.69 Å).", "Formation energy: −0.436 eV per atom, from bcc Ta (space group Im-3m) and Ge (space group Fd-3m).", "Magnetism: no moments. No lower state came from starting with parallel spins.", "Band gap (MS2): none, so it is a metal. The density of states at the Fermi level, averaged over about 0.1 eV, is 0.42 per eV per atom."]}, "run_times": {"this_calculation": ["VASP, MS2 single point, 2 runs (16 atoms, light settings): 7.1 min (5×5×5 k-mesh) and 10 min (16 k-points, spin-polarised) on 4 vCPUs (AMD EPYC).", "VASP, MS2 single point, 2 runs (16 atoms): 6.7 min (200 k-points) and 15 min (5×5×5 k-mesh, spin-polarised, light settings) on 16 vCPUs.", "The learned potential PET-OMat, finite-difference Hessian to precondition DFT's relaxation, 2 runs (16 atoms): 8 to 11 s each on 4 vCPUs (AMD EPYC).", "VASP, MS2 relaxation, 2 runs (16 atoms): 15 min (75 k-points, 4 steps) and 19 min (200 k-points, 3 steps) on 16 vCPUs (AMD EPYC).", "VASP, MS2 single point with band energies (16 atoms, 200 k-points, bands at 61 k-points): 17 min on 16 vCPUs (AMD EPYC).", "Together these used 21 vCPU-hours."]}}